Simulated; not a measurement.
{"formula": "Pd7Se2", "space_group": "P2_1/c", "property": "phonon-limited electrical resistivity", "method": {"name": "Harmonic phonons and their coupling to the electrons by linear response in PBEsol, without spin–orbit coupling, and then the Boltzmann equation, whose result our own script scales to the converged plasma energy", "program": "dft", "known_error": "In our tests on 16 compounds, which were without spin–orbit coupling, it gave 0.45 to 1.6 times the measured resistivities, and typically 0.75 times."}, "notes": ["The mesh of phonons stands for a supercell 11 Å wide. The electrons' smearing of 0.4 eV, with which the phonons were calculated, can hide a weak charge-density wave. For the sums over the Fermi surface, the phonons and their coupling were interpolated onto a much denser mesh.", "The resistivity that is given without an axis is the inverse of the conductivity's mean over directions, the mean free path is a mean too, and the plasma energy a root mean square.", "In our tests on 19 superconductors, which were without spin–orbit coupling, λ in PBEsol missed the value inferred from experiment by a factor of 1.4 on average.", "It's in PBEsol since the DFT code's linear response in r²SCAN could have outlasted the time that we give a run."], "caution": "Some of these results are doubtful; see the notes after them.", "values": {"resistivity_300K_microohm_cm": 84, "principal_resistivity_300K_microohm_cm": [80, 80, 93], "directions_of_principal_resistivity": ["at 15° to a", "along b", "at 12° to c"], "resistivity_rise_300K_percent_per_K": 0.35, "resistivity_77K_microohm_cm": 17, "resistivity_of_8nm_wire_along_best_of_three_axes_300K_microohm_cm": 110, "current_weighted_mean_free_path_300K_nm": 3.3, "drude_lifetime_300K_fs": 10, "electronic_thermal_conductivity_by_wiedemann_franz_300K_W_per_m_K": 8.8, "plasma_energy_eV": 2.4, "principal_plasma_energy_eV": [2.3, 2.4, 2.4], "directions_of_principal_plasma_energy": ["at 2° to c", "at 6° to a", "along b"], "root_mean_square_fermi_speed_1e6_m_per_s": 0.26, "states_of_both_spins_at_fermi_level_per_eV_per_atom": 0.47, "electron_phonon_coupling_lambda": 0.4, "transport_electron_phonon_coupling": 0.41, "phonon_energy_below_which_half_of_the_transport_coupling_lies_meV": 10, "phonon_energy_below_which_half_of_the_resistivity_at_77K_lies_meV": 8.5}, "structure": {"cell": {"a": 5.596, "b": 5.372, "c": 9.485, "beta": 93.62}, "sites": [["Pd", "2a", 0, 0, 0], ["Pd", "4e", 0.0708, 0.1547, 0.2926], ["Pd", "4e", 0.2955, 0.0816, 0.5738], ["Pd", "4e", 0.4696, 0.5985, 0.6498], ["Se", "4e", 0.2733, 0.7281, 0.8787]], "relaxed_in": "r²SCAN", "starting_structure": "a measured one from the Crystallography Open Database"}, "ground_state": {"method": "r²SCAN", "program": "dft", "energy_above_hull_meV_per_atom": 17, "magnetic_order": "none"}, "notes_on_the_results": {"notes": ["The values aren't for the structure given, but for the one to which it relaxes again in PBEsol, where its volume is 3.1% smaller.", "In μΩ cm, the resistivity is 1207 times the transport coupling, λ_tr, over the square of the plasma energy in eV, times 0.98 for how fully 300 K excites the phonons, and times 0.98 for the rest: the current favours the states that scatter least, and the bands change within kT of the Fermi level. The rise with temperature and the value at 77 K are by Ziman's formula, which at 77 K lay 10 to 80% above the full Boltzmann equation in our tests.", "The wire is a square one along b, the best of three directions at right angles, whose walls scatter every electron diffusely. Wires in other directions may differ: in our two tests on cubic metals, they gave up to 7% more in NiAl, and about twice as much in ReO₃.", "The mean free path isn't scaled to the converged plasma energy, and its convergence with the mesh for the Fermi surface wasn't checked. With an eighth of the points on the mesh for the Fermi surface, the resistivity comes out 2% lower, and changes by up to 5% along single directions, and the wire's differs by 5%. The full mesh's density of states is within 3% of the converged one. The phonons' own mesh wasn't refined. The phonons were calculated directly at none of the wavevectors that would double the primitive cell, so an instability there could be missed."]}, "run_times": {"this_property": ["PBEsol single point (18 atoms, 36 k-points): 11 s on 4 vCPUs (AMD EPYC).", "PBEsol single point (18 atoms, 336 k-points): 20 s on 16 vCPUs (AMD EPYC).", "PBEsol relaxation (18 atoms, 150 k-points, 7 steps): 23 s on 16 vCPUs (AMD EPYC).", "PBEsol DFPT electron–phonon coupling with its ground state, Boltzmann resistivity and Eliashberg equations (18 atoms, 243 k-points, 9-point q-mesh, 4,608-point fine k- and q-mesh): 12 h on 60 vCPUs (Intel Xeon).", "Together these used 717 vCPU-hours."]}}